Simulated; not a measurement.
{"formula": "Sr2Ag(AsO4)2", "space_group": "C2/m", "property": "relaxed structure and formation energy", "method": {"name": "r²SCAN", "program": "dft", "known_error": "On oxides and halides in our tests, it missed measured formation enthalpies by 0.07 eV per atom and volumes by 1% on average. Its competing phases and elements may have used any of our builds. Put on one zero, their energies agreed within 0.13 meV per atom in nine of ten, but about one magnetic run in fifty ended in another state."}, "notes": ["A learned potential took the relaxation's first steps, and DFT finished it. No distortion of lower symmetry was looked for, except any that an order of spins or orbitals brings, so the crystal may be unstable against one.", "The hull is built from a list of measured and predicted phases of these elements, in the same method. Most of those were relaxed by a learned potential and then loosely by DFT, which in a few left the potential's cell as it was.", "In our tests the cohesive energies of 22 transition metals missed by 0.4 eV per atom on average, and a compound carries its elements' errors in proportion.", "A label such as O1 counts that element's sites, in the structure's order.", "Our list of phases has no other structure of this formula, so none was compared.", "Its gap is called direct or indirect in the zone of the magnetic cell, which is twice as large as the crystal's primitive cell and folds its bands.", "r²SCAN can choose the wrong magnetic order, or give one to a crystal that really has none."], "caution": "Some of these results are doubtful; see the notes after them.", "structure": {"cell": {"a": 12.043, "b": 5.409, "c": 6.699, "beta": 108.06}, "sites": [["Ag", "2a", 0, 0, 0], ["Sr", "4i", 0.3319, 0, 0.2792], ["As", "4i", 0.3494, 0, 0.7798], ["O", "4i", 0.216, 0, 0.6024], ["O", "4i", 0.4536, 0, 0.6644], ["O", "8j", 0.142, 0.2522, 0.0565]], "relaxed_in": "r²SCAN", "before_relaxation": {"source": "a calculated one, made by putting other elements into a structure from the Materials Project or the Crystallography Open Database and relaxing it with the learned potential PET-OMat", "space_group": "C2/m", "cell": {"a": 12.189, "b": 5.483, "c": 6.815, "beta": 107.46}, "sites": [["Ag", "2a", 0, 0, 0], ["Sr", "4i", 0.3325, 0, 0.279], ["As", "4i", 0.3499, 0, 0.7791], ["O", "4i", 0.216, 0, 0.6045], ["O", "4i", 0.4539, 0, 0.6602], ["O", "8j", 0.1422, 0.2512, 0.0563]]}}, "values": {"formation_energy_eV_per_atom": -1.94, "energy_above_hull_meV_per_atom": 21, "cohesive_energy_eV_per_atom": 4.63, "band_gap_eV": 0.82, "gap_is_direct": false, "least_direct_gap_eV": 0.96, "density_g_per_cm3": 4.49, "volume_Å3_per_atom": 15.96, "magnetic_order": "antiferromagnetic", "kind_of_order_is_decided_in_this_method": true, "net_moment_μB_per_formula_unit": 0.0, "dimensions_of_bonding": 3, "is_polar": false, "nearest_neighbours_Å": {"As–O": 1.67, "Ag–O": 2.13, "Sr–O": 2.49}, "neighbours": {"Ag": "4 O at 2.13 Å [AgO₄ square, angles 80 to 100°]", "Sr": "9 O at 2.49 to 2.93 Å", "As": "4 O (1 at 1.67, 1 at 1.68 and 2 at 1.71 Å) [AsO₄ tetrahedron, angles 103 to 113°]", "O1": "1 As at 1.68 Å and 3 Sr (1 at 2.92 and 2 at 2.93 Å)", "O2": "1 As at 1.67 Å and 2 Sr at 2.49 and 2.54 Å", "O3": "1 As at 1.71 Å, 1 Ag at 2.13 Å (As–O–Ag 120°) and 2 Sr at 2.68 and 2.72 Å"}, "shortest_distances_of_other_pairs_Å": {"Ag–Sr": 3.85}, "lowest_mixture_of_other_formulas": [{"formula": "Sr3(AsO4)2", "space_group": "R-3m", "share_of_atoms": 0.583, "formation_energy_eV_per_atom": -2.519, "structure_is_from": "the Materials Project"}, {"formula": "Ag3AsO4", "space_group": "C2/c", "share_of_atoms": 0.205, "formation_energy_eV_per_atom": -0.757, "structure_is_by_analogy": true}, {"formula": "SrAs2O6", "space_group": "P6_3/mcm", "share_of_atoms": 0.173, "formation_energy_eV_per_atom": -1.934, "structure_is_from": "the Materials Project"}, {"formula": "O2", "space_group": "C2/m", "share_of_atoms": 0.038, "formation_energy_eV_per_atom": -0.028, "structure_is_from": "the Materials Project"}], "energy_above_that_mixture_meV_per_atom": 21}, "notes_on_the_results": {"notes": ["Through its 4 O, Ag shares edges with 2 Sr, and corners with 4 Sr and 4 As. Through its 9 O, Sr shares edges with 1 Ag, 5 Sr and 4 As, and corners with 2 Ag, 2 Sr and 1 As. Through its 4 O, As shares edges with 4 Sr, and corners with 2 Ag and 1 Sr.", "The formation energy is relative to fcc Ag, fcc Sr (ferromagnetic in r²SCAN, unlike the real metal; the moments lower that metal by about 8 meV per Sr atom), black As (not its usual form) and O₂ molecules.", "Without a U, the gap in r²SCAN of a compound with moments on an open d shell can be several times too narrow."]}, "run_times": {"relaxation_and_ground_state": ["The learned potential PET-MAD, first guess at the structure, which DFT may not use (13 atoms): 11 s on 4 vCPUs (Intel Xeon).", "r²SCAN single point, 3 runs (13 atoms): from 9 s (96 k-points, light settings) to 15 s (96 k-points, spin-polarised, light settings) on 4 vCPUs (AMD EPYC), summing to 37 s.", "r²SCAN single point, 10 runs (spin-polarised): from 6 s (13 atoms, 120 k-points, light settings) to 36 s (26 atoms, 112 k-points) on 16 vCPUs (AMD EPYC), summing to 2.2 min.", "r²SCAN relaxation, 2 runs (spin-polarised): 19 s (13 atoms, 96 k-points, 6 steps) and 29 s (26 atoms, 60 k-points, 5 steps) on 16 vCPUs (AMD EPYC).", "r²SCAN single point with band energies, 3 runs (26 atoms, 112 k-points, spin-polarised): from 43 s (bands at 15 k-points) to 86 s (bands at 215 k-points) on 16 vCPUs (AMD EPYC), summing to 3.3 min.", "Together these used 1.7 vCPU-hours."]}}